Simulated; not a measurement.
{"formula": "CaCu2Zn4", "space_group": "I4/mmm", "property": "plasma frequency and Fermi velocity", "method": {"name": "r²SCAN", "program": "The DFT code and BoltzTraP2 26.3.1", "known_error": "In our tests on 28 metals, its plasma frequencies missed the measured ones by 13% in the median and were mostly too high, most of all in the magnets Fe and FeSn, at 1.7 and 2.6 times the measured."}, "notes": ["BoltzTraP2 interpolated the bands from 196 irreducible k-points. The sums over the Fermi surface are at 300 K, without spin–orbit coupling. The plasma frequency is Drude's, unscreened. All electrons are taken to have one mean free path λ, which isn't calculated. Correlations that make electrons heavier are left out."], "values": {"plasma_frequency_eV": 5.61, "rms_fermi_velocity_1e5_m_per_s": 7.73, "resistivity_times_mean_free_path_1e-16_ohm_m2": 12.7, "lowest_plasma_frequency_eV": 5.56, "highest_plasma_frequency_eV": 5.71, "resistivity_times_mean_free_path_along_best_axis_1e-16_ohm_m2": 12.6, "resistivity_times_mean_free_path_along_worst_axis_1e-16_ohm_m2": 13.0}, "structure": {"cell": {"a": 6.52, "c": 5.004}, "sites": [["Ca", "2a", 0, 0, 0], ["Cu", "4d", 0, 0.5, 0.25], ["Zn", "8h", 0.308, 0.308, 0]], "relaxed_in": "r²SCAN", "starting_structure": "a calculated one from the Alexandria database"}, "ground_state": {"method": "r²SCAN", "program": "dft", "energy_above_hull_meV_per_atom": 48, "magnetic_order": "none"}, "notes_on_the_results": {"notes": ["The plasma frequency is 5.56 eV in the ab plane and 5.71 along c, with a root mean square of 5.61. On their own k-mesh, these sums have 0.31 states per eV and atom at the Fermi level.", "The resistivity times λ is 12.6 × 10⁻¹⁶ Ω m² in the ab plane and 13.0 along c, with a harmonic mean of 12.7."]}, "run_times": {"this_property": ["r²SCAN single point with band energies, 2 runs (7 atoms, 8×8×8 k-mesh): 10 s (bands at 75 k-points) and 15 s (bands at 196 k-points) on 4 vCPUs (AMD EPYC).", "r²SCAN single point with band energies (7 atoms, 8×8×8 k-mesh, bands at 320 k-points): 10 s on 16 vCPUs (AMD EPYC).", "BoltzTraP2, band interpolation and Boltzmann transport, 2 runs (7 atoms, 4 bands): 8 s (196 irreducible k-points) and 9 s (75 irreducible k-points) on 4 vCPUs (AMD EPYC).", "Together these used 5.5 vCPU-minutes."]}}